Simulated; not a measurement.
{"material": "amorphous SiO₂/largely crystalline HfO₂ with an oxide layer of 75% Lu and 25% Sn", "family": "dipole layers between amorphous silica and largely crystalline hafnia", "design": {"dopant": "Sn", "codopant": "Lu", "share": 75}, "added_cations_1e14_per_cm2": {"Lu": 5.44, "Sn": 1.81}, "method": "Learned potentials made this structure. NEP89 quenched the two films, and PET-MAD relaxed them, and then, with every mass set to 25 u, melted the middle of the stack at 5000 K, held it at 3200 K for 4.5 ps, cooled it to 1400 K in 9 ps and then to 100 K, and relaxed it. r²SCAN at 500 eV (PAW, Γ point, dipole correction) then relaxed it for up to 12 steps, towards 0.12 eV/Å. Atoms tagged 0 stayed where the potentials put them, and those tagged 2 moved as one body. The undoped stacks' and crystalline oxides' values were calculated beforehand in the DFT code, with the same PAW files. A threshold shift is the vacuum step of a blank, which is the same stack with a layer of HfO₂, less this stack's.", "check_against_measurements": "This method missed its check: for six elements, differences between mean shifts were 0.32 V off, where 0.25 was allowed and predicting no change gives 0.44. That supports a large change's direction, and not its size. The other quantities are unchecked. No measured shift was compared for Lu. No measured shift was compared for Sn.", "limits": "There is no silicon channel, gate metal or fixed charge, and the layer was put at the interface by hand. The potentials have no explicit long-range electrostatics. PET-MAD's energies favour large dipoles more than r²SCAN's do, so it probably exaggerates differences between layers. The slab's free faces can set its gap. The melt's height is fixed by an assumed volume for each oxide, which the added thickness mostly repeats.", "note": "This is one small glass. Its step scatters from glass to glass by 0.6 to 1.2 V, depending on the layer, so only the mean of many is a prediction. A state's shares are as the DFT code divides it among the atoms, and another division would give other shares.", "zero_of_the_shifts": "The blank only adds HfO₂ to HfO₂, which should shift nothing, yet its vacuum step lies 0.26 ± 0.05 V from that of the stack with no layer, for an unknown cause. So the zero of these shifts is unsure by about that much, and those from the blank were mostly more negative than the measured ones.", "threshold_shift_of_all_cells_V": {"mean": -0.332, "standard_error": 0.072, "cells": 120, "mean_from_the_stack_with_no_layer": -0.061}, "left_out_of_the_mean_because": "the gap was under 0.2 eV", "r2SCAN": {"vacuum_step_hafnia_less_silica_eV": -0.624, "slab_gap_eV": 0.025, "highest_filled_state_shares": {"O": 0.96, "Si": 0.0, "Hf": 0.04, "Lu": 0.0, "Sn": 0.0}, "lowest_empty_state_shares": {"O": 0.58, "Si": 0.02, "Hf": 0.01, "Lu": 0.01, "Sn": 0.38}, "threshold_shift_V": -0.838, "largest_force_left_eV_per_angstrom": 0.103, "dopants": {"Lu": {"effective_coordination_number": 4.99, "oxygen_bond_angstrom": 2.227, "share_of_its_oxygens_on_Si": 0.52, "share_of_its_oxygens_on_Hf": 0.64}, "Sn": {"effective_coordination_number": 4.31, "oxygen_bond_angstrom": 2.034, "share_of_its_oxygens_on_Si": 0.44, "share_of_its_oxygens_on_Hf": 0.44}}, "Si_O_Si_bridges": 37, "oxygens_on_one_Si": 22, "O_O_bonds": 0}, "structure_from_the_learned_potentials": {"cell_angstrom": [10.5, 10.5, 29.0], "elements": "O Si O O O O O O O O O O O Si Si Si O O Si Si O O O O Si Si O Si Si O Si O Si O O O O Si O Si Si O O O Si O O O O O Si O O O O O O O Si O Si O Si O O Si Si Si Si O O O Hf O O Hf Hf O O O O O O O O O O O O Hf O O O Hf O Hf O O O O O O Hf O Hf O O Hf Hf Hf O O Hf O O O Hf Hf O O O O Hf O Hf Hf O Hf O Hf O Hf O O Hf Hf O O O Hf O O O Hf O O O Lu O Lu O Lu O Sn O Sn O O Lu O Lu O O O Lu", "tags": "011001110001000011001101111100011001001110000010100101100001111000110011111211222221112122211112112122211122112122221122112121221122211222111212111111111111111111111", "positions_angstrom": [[9.02, 7.674, 6.039], [9.842, 7.504, 11.358], [3.137, 7.484, 10.756], [6.569, 7.898, 8.649], [5.704, 0.952, 7.69], [1.513, 1.45, 12.85], [7.11, 9.909, 10.291], [2.512, 1.196, 10.256], [7.184, 9.766, 6.101], [5.627, 4.313, 5.473], [6.888, 3.154, 7.357], [0.229, 9.539, 17.194], [9.786, 10.264, 5.998], [10.114, 6.482, 6.377], [3.222, 9.884, 6.319], [6.782, 3.162, 5.729], [3.855, 0.981, 19.805], [8.746, 7.828, 10.226], [4.653, 4.762, 6.738], [9.652, 3.538, 6.013], [5.695, 5.766, 10.334], [1.69, 9.376, 9.542], [3.261, 10.345, 7.871], [5.638, 3.017, 9.728], [5.383, 8.321, 15.759], [1.927, 7.808, 9.711], [6.662, 9.426, 15.616], [6.982, 10.291, 16.975], [9.175, 4.836, 8.635], [6.327, 1.685, 5.239], [5.993, 0.391, 6.167], [0.268, 6.665, 14.786], [2.669, 0.854, 11.914], [0.166, 2.249, 5.872], [3.303, 5.57, 6.314], [0.542, 4.075, 12.368], [5.41, 5.811, 7.704], [2.508, 6.942, 6.731], [7.718, 5.497, 13.942], [4.999, 4.244, 10.673], [7.777, 8.8, 9.378], [2.224, 7.022, 8.324], [3.272, 8.268, 6.239], [9.987, 6.098, 7.969], [8.67, 9.215, 6.529], [1.891, 0.118, 5.698], [9.387, 6.04, 11.974], [4.352, 3.371, 7.575], [8.475, 3.588, 12.251], [10.084, 5.055, 5.567], [0.534, 0.724, 6.401], [9.797, 4.317, 10.023], [1.067, 7.062, 6.02], [6.982, 2.936, 14.322], [3.42, 4.424, 10.6], [8.748, 9.251, 8.151], [8.274, 3.358, 5.158], [9.363, 3.619, 7.597], [5.638, 2.512, 8.164], [2.797, 3.89, 13.518], [8.129, 3.933, 13.816], [2.704, 9.734, 12.15], [9.678, 4.47, 11.627], [4.597, 10.316, 5.599], [0.81, 0.624, 8.031], [6.348, 6.304, 8.904], [0.371, 0.663, 17.259], [3.396, 8.279, 12.194], [2.168, 0.381, 8.92], [7.698, 5.417, 8.899], [5.422, 4.168, 12.275], [0.727, 7.065, 10.55], [8.788, 10.03, 19.708], [5.597, 5.963, 19.042], [2.07, 6.592, 19.419], [2.061, 0.816, 23.41], [0.778, 8.037, 18.494], [0.106, 9.092, 20.069], [3.81, 7.215, 23.842], [3.81, 10.022, 23.782], [7.309, 10.024, 23.79], [7.312, 1.966, 23.84], [3.811, 4.773, 23.787], [7.406, 7.99, 12.775], [2.832, 7.165, 13.273], [7.001, 3.801, 17.692], [9.051, 4.82, 21.834], [10.039, 8.442, 12.609], [9.06, 7.541, 22.026], [9.06, 0.819, 23.412], [5.559, 10.068, 21.829], [4.135, 1.455, 12.304], [7.308, 8.725, 20.157], [5.56, 4.061, 19.355], [1.855, 1.034, 17.945], [2.061, 6.067, 23.414], [2.71, 2.176, 15.481], [4.835, 4.09, 15.254], [9.05, 10.068, 21.828], [9.696, 6.683, 19.114], [7.309, 4.775, 23.796], [5.56, 4.819, 21.833], [5.562, 0.818, 23.414], [2.593, 8.422, 17.563], [9.994, 5.314, 16.119], [9.69, 4.102, 17.928], [3.811, 1.963, 23.84], [0.312, 3.404, 22.314], [2.306, 2.33, 19.554], [0.58, 5.106, 19.146], [2.058, 4.815, 21.832], [5.491, 0.02, 17.685], [3.813, 8.653, 22.311], [2.062, 2.289, 22.023], [5.561, 7.54, 22.029], [2.058, 10.064, 21.827], [3.114, 4.027, 16.482], [6.125, 2.775, 16.163], [0.309, 10.023, 23.78], [0.312, 7.215, 23.84], [3.474, 5.994, 16.781], [0.522, 3.286, 20.185], [0.311, 8.652, 22.31], [0.812, 6.317, 17.267], [7.311, 3.409, 22.317], [8.367, 2.645, 18.607], [7.312, 7.217, 23.843], [3.812, 3.404, 22.314], [7.55, 1.334, 16.87], [5.365, 10.321, 19.774], [0.313, 1.964, 23.839], [9.06, 6.069, 23.417], [5.563, 2.291, 22.028], [7.327, 0.943, 19.63], [1.043, 2.72, 14.368], [5.562, 6.068, 23.418], [9.061, 2.292, 22.026], [0.31, 4.773, 23.785], [5.543, 7.853, 17.338], [3.884, 7.183, 18.549], [3.808, 3.541, 20.221], [2.061, 7.538, 22.025], [7.337, 3.502, 20.146], [7.31, 8.658, 22.314], [5.521, 7.077, 14.801], [2.071, 3.892, 18.266], [9.786, 1.09, 18.481], [6.012, 6.464, 12.921], [7.999, 9.348, 17.836], [3.603, 0.442, 16.497], [4.989, 8.383, 12.26], [2.243, 5.307, 12.073], [1.308, 4.33, 15.635], [4.508, 2.849, 13.659], [3.934, 9.051, 15.479], [6.612, 9.864, 12.326], [4.244, 8.642, 19.956], [8.471, 6.626, 16.396], [8.866, 7.431, 14.169], [0.214, 1.41, 15.841], [7.548, 7.148, 18.261], [9.489, 3.733, 14.725], [5.058, 1.375, 15.196], [4.58, 3.012, 17.678], [2.268, 7.268, 15.556]]}, "structure_after_r2SCAN": {"cell_angstrom": [10.5, 10.5, 29.0], "elements": "O Si O O O O O O O O O O O Si Si Si O O Si Si O O O O Si Si O Si Si O Si O Si O O O O Si O Si Si O O O Si O O O O O Si O O O O O O O Si O Si O Si O O Si Si Si Si O O O Hf O O Hf Hf O O O O O O O O O O O O Hf O O O Hf O Hf O O O O O O Hf O Hf O O Hf Hf Hf O O Hf O O O Hf Hf O O O O Hf O Hf Hf O Hf O Hf O Hf O O Hf Hf O O O Hf O O O Hf O O O Lu O Lu O Lu O Sn O Sn O O Lu O Lu O O O Lu", "tags": "011001110001000011001101111100011001001110000010100101100001111000110011111211222221112122211112112122211122112122221122112121221122211222111212111111111111111111111", "positions_angstrom": [[9.02, 7.674, 6.039], [9.853, 7.533, 11.341], [3.165, 7.485, 10.688], [6.569, 7.898, 8.649], [5.704, 0.952, 7.69], [1.699, 1.501, 12.772], [7.073, 9.964, 10.24], [2.617, 1.195, 10.223], [7.184, 9.766, 6.101], [5.627, 4.313, 5.473], [6.888, 3.154, 7.357], [0.605, 9.683, 16.947], [9.786, 10.264, 5.998], [10.114, 6.482, 6.377], [3.222, 9.884, 6.319], [6.782, 3.162, 5.729], [4.233, 1.119, 19.494], [8.73, 7.895, 10.244], [4.653, 4.762, 6.738], [9.652, 3.538, 6.013], [5.748, 5.779, 10.356], [1.686, 9.401, 9.562], [3.261, 10.345, 7.871], [5.717, 2.99, 9.722], [5.698, 8.418, 15.606], [1.924, 7.835, 9.678], [7.067, 9.449, 15.385], [7.367, 10.388, 16.745], [9.175, 4.836, 8.635], [6.327, 1.685, 5.239], [5.993, 0.391, 6.167], [0.368, 6.904, 14.657], [2.814, 0.837, 11.851], [0.166, 2.249, 5.872], [3.303, 5.57, 6.314], [0.683, 4.152, 12.266], [5.41, 5.811, 7.704], [2.508, 6.942, 6.731], [7.936, 5.56, 13.906], [5.089, 4.218, 10.643], [7.773, 8.801, 9.348], [2.224, 7.022, 8.324], [3.272, 8.268, 6.239], [9.987, 6.098, 7.969], [8.67, 9.215, 6.529], [1.891, 0.118, 5.698], [9.404, 6.05, 11.84], [4.352, 3.371, 7.575], [8.64, 3.614, 12.204], [10.084, 5.055, 5.567], [0.534, 0.724, 6.401], [9.89, 4.292, 9.957], [1.067, 7.062, 6.02], [7.336, 2.96, 14.29], [3.526, 4.414, 10.474], [8.748, 9.251, 8.151], [8.274, 3.358, 5.158], [9.363, 3.619, 7.597], [5.638, 2.512, 8.164], [2.978, 3.913, 13.275], [8.399, 4.004, 13.773], [2.798, 9.718, 12.115], [9.801, 4.508, 11.542], [4.597, 10.316, 5.599], [0.81, 0.624, 8.031], [6.348, 6.304, 8.904], [0.702, 0.807, 17.06], [3.467, 8.265, 12.107], [2.168, 0.381, 8.92], [7.698, 5.417, 8.899], [5.539, 4.1, 12.219], [0.735, 7.116, 10.525], [9.159, 10.202, 19.501], [5.928, 6.097, 18.841], [2.413, 6.764, 19.215], [2.456, 0.98, 23.183], [1.121, 8.199, 18.312], [0.483, 9.28, 19.848], [4.205, 7.379, 23.615], [4.205, 10.186, 23.556], [7.704, 10.188, 23.563], [7.707, 2.13, 23.614], [4.206, 4.937, 23.561], [7.493, 8.031, 12.691], [3.007, 7.161, 13.209], [7.32, 3.876, 17.487], [9.446, 4.983, 21.607], [10.052, 8.512, 12.564], [9.455, 7.705, 21.799], [9.455, 0.983, 23.186], [5.954, 10.231, 21.602], [4.339, 1.318, 12.245], [7.682, 8.878, 19.937], [5.927, 4.195, 19.154], [2.172, 1.205, 17.733], [2.456, 6.231, 23.188], [3.044, 2.304, 15.242], [5.116, 4.145, 15.049], [9.445, 10.232, 21.601], [10.06, 6.858, 18.951], [7.704, 4.939, 23.569], [5.955, 4.983, 21.606], [5.957, 0.982, 23.187], [2.955, 8.609, 17.375], [10.275, 5.466, 15.966], [10.029, 4.273, 17.756], [4.206, 2.127, 23.613], [0.707, 3.568, 22.087], [2.686, 2.484, 19.35], [0.934, 5.249, 18.985], [2.453, 4.979, 21.605], [5.873, 0.128, 17.44], [4.208, 8.817, 22.084], [2.457, 2.452, 21.796], [5.956, 7.704, 21.802], [2.453, 10.228, 21.6], [3.432, 4.202, 16.322], [6.395, 2.808, 16.023], [0.704, 10.187, 23.553], [0.707, 7.379, 23.613], [3.788, 6.155, 16.602], [0.879, 3.419, 19.973], [0.706, 8.816, 22.083], [1.125, 6.483, 17.074], [7.706, 3.573, 22.09], [8.726, 2.803, 18.407], [7.707, 7.381, 23.616], [4.207, 3.568, 22.087], [7.916, 1.417, 16.619], [5.757, 10.482, 19.555], [0.708, 2.128, 23.612], [9.454, 6.233, 23.19], [5.958, 2.455, 21.801], [7.682, 1.095, 19.412], [1.267, 2.879, 14.214], [5.957, 6.232, 23.191], [9.456, 2.456, 21.799], [0.705, 4.937, 23.558], [5.877, 8.014, 17.179], [4.223, 7.339, 18.385], [4.183, 3.684, 20.006], [2.456, 7.702, 21.798], [7.724, 3.675, 19.933], [7.705, 8.822, 22.087], [5.83, 7.152, 14.68], [2.402, 4.062, 18.085], [10.122, 1.221, 18.274], [6.182, 6.276, 12.9], [8.38, 9.465, 17.62], [3.903, 0.497, 16.407], [5.074, 8.34, 12.084], [2.376, 5.352, 11.911], [1.644, 4.558, 15.415], [4.573, 2.775, 13.628], [4.287, 9.169, 15.265], [6.558, 9.684, 12.146], [4.631, 8.795, 19.75], [8.723, 6.738, 16.327], [8.911, 7.693, 14.3], [0.511, 1.583, 15.668], [7.86, 7.297, 18.201], [9.799, 3.877, 14.616], [5.351, 1.375, 15.024], [4.866, 3.143, 17.498], [2.466, 7.385, 15.439]]}, "run_times": ["melt and quench of 2 cells with the learned potential PET-MAD, 64 runs (165 atoms): 3,863 to 7,156 s each on 4 vCPUs (AMD EPYC).", "r²SCAN relaxation, 128 runs (165 atoms): 141 to 1,082 s each on 16 vCPUs (AMD EPYC, Intel Xeon).", "HSE06 single point, 4 runs (165 atoms): 471 to 678 s each on 16 vCPUs (AMD EPYC)."]}